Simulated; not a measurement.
{"formula": "FePtSnO6", "space_group": "P4_2nm", "property": "magnetic moments under pressure", "method": {"name": "r²SCAN+U (U = 2.5 eV on Fe), from cells of slightly less and more volume with the shape and atoms relaxed, at 0 K", "program": "dft", "known_error": "In our tests of r²SCAN on three strongly magnetic metals, the net moment's fall with pressure was within 12% of the measured one in two of them, but three times too small in YFe₂, and in 29 crystals whose d ln m/d ln V was 1 or more, another meta-GGA found no magnetic order in half, and typically differed by a factor of two in the rest."}, "notes": ["The values leave out spin–orbit coupling.", "The remaining notes are on the crystal's structure and ground state.", "r²SCAN+U can choose the wrong magnetic order, or give one to a crystal that really has none."], "caution": "The crystal's structure or ground state is in some doubt; see the notes after the results.", "values": {"log_moment_slope_with_log_volume": 0.21, "hydrostatic_bulk_modulus_GPa": 214}, "structure": {"cell": {"a": 4.619, "c": 9.461}, "sites": [["Fe", "2a", 0, 0, 0], ["Pt", "2a", 0, 0, 0.3321], ["Sn", "2a", 0, 0, 0.6647], ["O", "4c", 0.188, 0.188, 0.1663], ["O", "4c", 0.1951, 0.1951, 0.4926], ["O", "4c", 0.2017, 0.2017, 0.8344]], "relaxed_in": "r²SCAN+U (U = 2.5 eV on Fe)", "starting_structure": "a calculated one from the Alexandria database"}, "ground_state": {"method": "r²SCAN+U", "program": "dft", "energy_above_hull_meV_per_atom": 54, "magnetic_order": "antiferromagnetic"}, "notes_on_the_results": {"notes": ["With 2% less and more volume (steps of 0.02 in ln V), and the shape and atoms relaxed, in the same magnetic order, the pressure changes by +4.49 and −4.09 GPa, which is a bulk modulus of 214 GPa. Each 1% of volume changes a by 0.40% and c by 0.21%.", "The integral of the spin density's size, which is 0.61 μB per atom, changes by −0.47% when squeezed and by +0.36% when stretched, so d ln m/d ln V is 0.21.", "The remaining notes are on the crystal's structure and ground state.", "The crystal comes out as a metal with its U, which suits insulators: a U favours moments, and an order of charges or orbitals that would open a gap can be missed."]}, "run_times": {"this_property": ["r²SCAN+U relaxation in a fixed cell, 5 runs (36 atoms, 243 k-points, spin-polarised): from 53 s (1 step) to 1.9 min (4 steps) on 16 vCPUs (AMD EPYC), summing to 6.3 min."]}}